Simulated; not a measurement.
{"property": "core-level binding energies and their shifts (XPS)", "molecule": "Nb(NMe2)5", "molecule_name": "pentakis(dimethylamido)niobium", "structure_from": "One conformer of a single free molecule, which r²SCAN+rVV10 in our DFT code relaxed from the learned potential OrbMol's. Some such vapours are largely dimers, and some of these compounds may never have been made.", "series": ["Core levels of compounds of Nb, as free molecules, changing the ligands"], "definition": "A binding energy is the energy that takes one electron out of that atom's core shell, with the other electrons relaxed and the nuclei held, as in the main line of an X-ray photoelectron spectrum (XPS). It counts from the vacuum level. A shift is this line less the other, so that a positive one is a higher binding energy. Its initial-state part is the change in the depth of the shell's Kohn–Sham level without a hole, and its final-state part is the rest, which is negative where the hole is better screened. Satellites, multiplets and vibrations are left out.", "method": "Plane-wave PAW DFT in VASP 6.6.1, in r²SCAN, HSE06, RPBE and PBEsol, all on that one structure, with a cutoff of 450 eV, real-space projectors, Gaussian smearing of 0.05 eV and a cube 18 Å wide, with the Coulomb kernel cut off. The PAW files are Nb_sv, C, N_GW and H. Each energy is the difference of two self-consistent total energies, with and without the hole (ΔSCF). The hole is spherical and has no spin, and the rest of the core is frozen. The runs have no spin. The electron leaves the molecule. With a hole the bands' fillings are held, with few or no empty bands, so VASP's warnings of too few bands and of their order are expected. The energy is minimised until a step gains under 3 meV, or for at most 40 steps (twice, if those still gain over 30), in PBEsol from the ground state's orbitals, and then in each other functional from the last one's. That aims at the state which grows out of the ground state, though where the hole pulls an empty level down, electrons can drift into it. Charges are Bader's, from critic2, and count the hole's own. They're only a rough guide to a shift, since a hole makes its atom's basin swell, and the border between two atoms of one element moves easily.", "scale": "The calculation gives only differences, so each functional is made to match one measured line of each element, which no shift depends on: Nb 3d5/2 at 202.3 eV from the Fermi level in niobium (as given by the X-Ray Data Booklet), with HSE06 made to match r²SCAN on NbCl5 gas instead; C 1s at 290.84 eV in CH4 gas (as given by Wang and Chong, 2025); N 1s at 405.52 eV in NH3 gas (as given by Jana and Herbert, 2023). ", "known_errors": "Our lab check was on free molecules. r²SCAN missed 90 measured shifts between two gases or two atoms of one by 0.14 eV on average, or 7% of their mean size (HSE06 by 0.16 eV, RPBE by 0.21 eV and PBEsol by 0.17 eV), and by 0.8 at most, and had the right sign in 86 of the 86 of 0.2 eV or more. That met our own marks. It didn't cover all of this molecule's elements. A transition metal's own line in a compound is less sure: r²SCAN missed 6 measured shifts of Ti, Cr, Fe and Co between gases by 0.45 eV on average, or 18% (HSE06 by 0.30 eV). The scale of Nb is set in a metallic crystal, and carries over to other materials less well. On such scales r²SCAN's binding energies of gases were off from measurements by -0.1 to +0.1 eV for Sn, -1.2 to -0.3 eV for Ti, -1.1 to -0.3 eV for Cr, +0.3 to +0.4 eV for Fe and +0.2 to +0.9 eV for Co (at most 0.3%), and no other element was tested. A distance between such a line and another element's has that error too, and shifts between like compounds should be surer. On the molecules by which we chose the PAW files, r²SCAN's shifts differed on average from those of all-electron PySCF, whose whole core relaxes, by 0.12 eV for Nb (5%; 2 molecules; 0.08 eV in the final-state part alone), 0.05 eV for C (1%; 10 molecules; 0.03 eV in the final-state part alone) and 0.04 eV for N (1%; 8 molecules; 0.02 eV in the final-state part alone). A line also depends on its structure: bonds 0.02 Å shorter moved one molecule's Hf 4f by 0.22 eV.", "lines": [{"line": "Nb 3d5/2", "atom": "Nb1", "which_is": "Nb bonded to 5 N", "atoms_like_it_with_itself": 1, "bond_lengths_ang": {"N": [1.99, 2.03, 2.03, 2.05, 2.05]}, "binding_energy_eV": {"r²SCAN": 210.15, "HSE06": 210.14, "RPBE": 209.82, "PBEsol": 209.73}, "shifts": [{"from": "free NbCl5's Nb bonded to 5 Cl", "eV": {"r²SCAN": -4.56, "HSE06": -4.57, "RPBE": -4.36, "PBEsol": -4.41}, "initial-state_part_in_r²SCAN_eV": -4.06, "final-state_part_in_r²SCAN_eV": -0.5}], "in_r²SCAN": {"bader_charge_without_and_with_the_hole_e": [2.43, 2.15]}}, {"line": "C 1s", "atom": "C2", "which_is": "C bonded to 3 H and N", "atoms_like_it_with_itself": 10, "bond_lengths_ang": {"H": [1.09, 1.1, 1.1], "N": [1.45]}, "binding_energy_eV": {"r²SCAN": 290.57, "HSE06": 290.59, "RPBE": 290.48, "PBEsol": 290.54}, "shifts": [{"from": "free CH4's C bonded to 4 H", "eV": {"r²SCAN": -0.27, "HSE06": -0.25, "RPBE": -0.36, "PBEsol": -0.3}, "initial-state_part_in_r²SCAN_eV": 0.84, "final-state_part_in_r²SCAN_eV": -1.11}], "in_r²SCAN": {"bader_charge_without_and_with_the_hole_e": [0.35, -0.75], "range_of_the_like_atoms'_initial-state_shifts_from_this_one_eV": [-0.07, 0.23]}}, {"line": "N 1s", "atom": "N3", "which_is": "N bonded to 2 C and Nb", "atoms_like_it_with_itself": 4, "bond_lengths_ang": {"C": [1.44, 1.45], "Nb": [2.03]}, "binding_energy_eV": {"r²SCAN": 402.63, "HSE06": 402.7, "RPBE": 402.58, "PBEsol": 402.81}, "shifts": [{"from": "free NH3's N bonded to 3 H", "eV": {"r²SCAN": -2.89, "HSE06": -2.82, "RPBE": -2.94, "PBEsol": -2.71}, "initial-state_part_in_r²SCAN_eV": -0.32, "final-state_part_in_r²SCAN_eV": -2.57}], "in_r²SCAN": {"bader_charge_without_and_with_the_hole_e": [-1.24, -1.19], "range_of_the_like_atoms'_initial-state_shifts_from_this_one_eV": [0.0, 0.07]}}, {"line": "N 1s", "atom": "N4", "which_is": "N bonded to 2 C and Nb", "atoms_like_it_with_itself": 1, "bond_lengths_ang": {"C": [1.45, 1.45], "Nb": [1.99]}, "binding_energy_eV": {"r²SCAN": 403.12, "HSE06": 403.21, "RPBE": 403.05, "PBEsol": 403.27}, "shifts": [{"from": "free NH3's N bonded to 3 H", "eV": {"r²SCAN": -2.4, "HSE06": -2.31, "RPBE": -2.47, "PBEsol": -2.25}, "initial-state_part_in_r²SCAN_eV": 0.17, "final-state_part_in_r²SCAN_eV": -2.57}], "in_r²SCAN": {"bader_charge_without_and_with_the_hole_e": [-1.27, -1.19]}}], "agreement_of_the_functionals": {"shifts_whose_sign_they_agree_on": 4, "shifts_whose_sign_they_disagree_on": 0, "their_mean_span": "0.19 eV, or 8% of the shifts' mean size"}, "structure": {"about": "In Å. The atoms with lines are numbered.", "atoms": ["Nb1 0.00 0.00 0.00", "C2 2.47 -1.35 1.16", "N3 -1.99 0.20 -0.35", "N4 1.02 0.51 -1.64", "C -3.05 -0.60 0.21", "C -2.52 1.33 -1.09", "H -3.76 -0.93 -0.56", "H -3.64 -0.04 0.96", "H -2.65 -1.48 0.71", "H -3.12 0.99 -1.94", "H -1.71 1.95 -1.47", "H -3.17 1.97 -0.47", "C 1.14 -0.37 2.88", "N 1.31 -0.54 1.46", "H 0.30 0.30 3.09", "H 0.94 -1.32 3.40", "H 2.04 0.06 3.34", "H 2.44 -2.34 1.65", "H 3.39 -0.85 1.51", "H 2.57 -1.52 0.09", "C -1.26 2.40 1.69", "N -0.16 1.80 0.97", "C 1.07 2.50 1.29", "H -2.18 1.83 1.53", "H -1.07 2.43 2.77", "H -1.44 3.44 1.37", "H 1.92 2.06 0.77", "H 1.00 3.56 1.00", "H 1.29 2.48 2.37", "C -0.94 -2.44 -1.50", "N -0.27 -2.01 -0.28", "C -0.17 -3.12 0.64", "H -1.03 -1.61 -2.20", "H -0.39 -3.25 -1.98", "H -1.96 -2.82 -1.29", "H 0.45 -3.93 0.23", "H -1.16 -3.56 0.84", "H 0.25 -2.80 1.59", "C 1.13 1.87 -2.15", "C 1.74 -0.42 -2.48", "H 0.61 2.57 -1.49", "H 0.69 1.95 -3.15", "H 2.18 2.17 -2.22", "H 2.81 -0.18 -2.51", "H 1.37 -0.39 -3.52", "H 1.62 -1.44 -2.12"]}, "run_times": ["the ground state of a molecule in VASP, in PBEsol and then RPBE and then r²SCAN and then HSE06 (46 atoms): 480 s on 16 vCPUs (AMD EPYC).", "a core hole of a molecule in VASP, in PBEsol and then RPBE and then r²SCAN and then HSE06, 4 runs (46 atoms): 276 to 343 s each on 16 vCPUs (AMD EPYC, Intel Xeon)."]}